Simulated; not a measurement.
{"formula": "PbIBr", "space_group": "Pnma", "property": "point defect", "of": {"defect": "interstitial H"}, "method": {"name": "HSE06 supercell at one k-point, with the atoms held where r²SCAN+rVV10 left them after a search in PBEsol, and corrected for its size", "program": "VASP 6.6.1, with our DFT code for the band gap and the permittivities, and pydefect 0.10.1 for the correction", "known_error": "Hydrogen's levels were 0.09 eV from measured ones on average in eight semiconductors, though in wide gaps it came out deep where a shallow state is also seen."}, "notes": ["Charges from +1 to −1 were calculated, in a supercell of 48 atoms whose images lie 12.4 Å apart. There, at one mean-value k-point, away from Γ, VASP relaxed eleven defect structures with PBEsol, and then, with r²SCAN+rVV10, the best at each charge that the defect held. A relaxation stops, often at its first step in the second functional, once it is predicted to gain under 4 meV more in the first or 8 meV in the second, and that gain is counted. One that runs out of steps may have up to 50 meV left. The size correction (after Kumagai and Oba) uses a static permittivity of 22 to 60 by axis.", "Only its likeliest places were calculated, so a lower one may have been missed. Only the nearest neighbours are listed, so longer bonds may be left out.", "In such a compound of Pb, HSE06's gap may be too wide as well as too narrow, and the levels' depths err with it.", "The remaining notes are on the crystal's structure and ground state.", "Without spin–orbit coupling, the gap in r²SCAN+rVV10 of a halide of Tl or Pb is typically about 10% too narrow.", "With spin–orbit coupling a gap in r²SCAN+rVV10 is usually too narrow, so it needn't be nearer the real one than the gap without."], "structure": {"cell": {"a": 8.664, "b": 4.443, "c": 10.485}, "sites": [["Pb", "4c", 0.1639, 0.25, 0.1546], ["I", "4c", 0.0004, 0.25, 0.6708], ["Br", "4c", 0.3428, 0.25, 0.4464]], "relaxed_in": "r²SCAN+rVV10", "starting_structure": "a calculated one from the Materials Project"}, "values": {"host_band_gap_eV": 3.26, "stable_charges": [1, -1], "transition_levels": [{"charges": "+1/-1", "above_valence_band_eV": 2.07, "below_conduction_band_eV": 1.19}]}, "ground_state": {"method": "r²SCAN+rVV10", "program": "our DFT code", "energy_above_hull_meV_per_atom": 0, "magnetic_order": "none"}, "notes_on_the_results": {"notes": ["VASP then ran HSE06 on three of the defect's structures and on the perfect cell, with the atoms held. Those are the states that were stable in r²SCAN or might become so, and the hybrid hasn't tested any other charge. The valence-band top is the perfect cell's highest level, moved by r²SCAN's step from its k-point to the true top, and the gap of 3.3 eV is HSE06's by our DFT code. These values leave out spin–orbit coupling, which narrows the ground state's gap by 0.75 eV.", "As the Fermi level rises through the gap, the defect's charge goes from +1 to −1. (+1/−1) lies 2.07 eV above the valence-band top and 1.19 eV below the conduction-band bottom. It takes more than one electron at once (negative U), and there the charge 0 lies 0.76 eV higher.", "Counting from the valence-band top, the study from r²SCAN+rVV10's energies, in the same gap, has (+1/−1) at 1.99 eV.", "At a charge of +1, it has 2 Br at 1.63 to 1.76 Å. At a charge of −1, it has 2 Pb at 1.98 to 2.02 Å."]}, "run_times": {"this_property": ["Our DFT code, r²SCAN single point, 2 runs (12 atoms): 7 s (45 k-points) and 16 s (108 k-points) on 4 vCPUs (AMD EPYC).", "Our DFT code, r²SCAN single point with band energies, 3 runs (12 atoms): from 15 s (45 k-points, bands at 64 k-points) to 43 s (72 k-points, bands at 4 k-points) on 4 vCPUs, summing to 81 s.", "Our DFT code, r²SCAN single point with band energies (12 atoms, 45 k-points, bands at 27 k-points): 3 s on one H100 GPU.", "Our DFT code, HSE06 single point with band energies (12 atoms, 45 k-points, bands at 7 k-points): 3.0 min on 16 vCPUs (Intel Xeon).", "Our DFT code, r²SCAN DFPT Γ-point phonons, permittivity and Born charges with their ground state (12 atoms, 45 k-points, 84-point k-mesh for the density and further k-points of its own for the field's response): 6 s on one H100 GPU.", "Our DFT code, r²SCAN DFPT Γ-point phonons with their ground state (12 atoms, 96 k-points): 46 s on 16 vCPUs (AMD EPYC).", "pydefect, finite-size charge corrections, 13 runs: 2 to 3 s each on 4 vCPUs, summing to 32 s.", "Its runs, timed or not, include those on the perfect crystal, and the semilocal search for the defect's structures."]}}